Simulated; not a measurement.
{"formula": "NH4BPO4F", "space_group": "P2_13", "property": "vacancy", "of": {"defect": "B vacancy", "charge": 0}, "method": {"name": "r²SCAN supercell, relaxed in a fixed cell", "program": "dft", "known_error": "In 25 pure metals the vacancy's energy was 0.3 eV from the measured one on average and up to 1.1 eV off, and five vacancies other than O's in compounds with a gap were 0.2 to 1.1 eV too low; no alloy or metallic compound was checked, and of magnetic compounds only two oxides, whose O vacancies were 0.3 and 0.9 eV too high."}, "notes": ["Only the neutral defect was calculated, though in a crystal with a gap a charged one may cost less.", "The remaining notes are on the crystal's structure and ground state.", "The gap in r²SCAN is typically 20 to 30% too narrow, by our tests."], "values": {"formation_energy_with_its_atom_put_in_its_element_eV": null, "element_as": null, "change_of_net_moment_muB": null}, "structure": {"cell": {"a": 7.619}, "sites": [["N", "4a", 0.1187, 0.1187, 0.1187], ["H", "4a", 0.1959, 0.1959, 0.1959], ["H", "12b", -0.0104, 0.151, 0.1424], ["B", "4a", 0.3828, 0.3828, 0.3828], ["P", "4a", 0.8524, 0.8524, 0.8524], ["O", "4a", 0.7391, 0.7391, 0.7391], ["O", "12b", 0.0475, 0.7949, 0.8643], ["F", "4a", 0.4888, 0.4888, 0.4888]], "relaxed_in": "r²SCAN", "starting_structure": "a measured one from the Crystallography Open Database"}, "ground_state": {"method": "r²SCAN", "program": "dft", "energy_above_hull_meV_per_atom": 0, "magnetic_order": "none"}, "notes_on_the_results": {"notes": ["Its energy isn't settled. Of the 34 atoms over 5.0 Å away, it moves 4 by more than the 0.5 Å that is allowed. The largest such move is H's 1.26 Å, so the supercell may be too small for it, or the crystal unstable. In a supercell of 96 atoms that repeats every 10.8 Å, the calculation gave 10.87 eV for the vacancy, against α-rhombohedral B (space group R-3m). The cell's net moment changed by 1.00 μB. A lone vacancy's energy in this crystal may be very different, so nothing here counts as a value. A learned potential (PET-OMat) gave DFT its first guess. Four further starting structures for DFT had a new bond between two of the vacancy's anions, or one anion moved into the empty site. One of the first kind gave the lowest form."]}, "run_times": {"this_property": ["The learned potential PET-OMat, relaxations of a supercell with a vacancy (95 atoms, 1 defect position): 7.2 min on 16 vCPUs (AMD EPYC).", "r²SCAN relaxation in a fixed cell, 15 runs (2×2×2 k-mesh): from 26 s (95 atoms, 11 steps) to 88 s (95 atoms, 20 steps) on 16 vCPUs (AMD EPYC), summing to 14 min.", "r²SCAN single point, 19 runs (95 atoms, spin-polarised): from 13 s (2×2×2 k-mesh) to 42 s (16 k-points) on 16 vCPUs (AMD EPYC), summing to 7.5 min.", "r²SCAN single point, 2 runs (48 atoms): 11 s (16 k-points) and 13 s (32 k-points) on 4 vCPUs (AMD EPYC).", "Together these used 7.8 vCPU-hours.", "Its runs, timed or not, include those on the perfect crystal, but not any shared ones behind its element's energy."]}}